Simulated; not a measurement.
{"formula": "Gd2PbAt2", "space_group": "P-3m1", "property": "effective masses", "method": {"name": "r²SCAN+rVV10 without spin–orbit coupling or phonons, as the bare bands' conductivity masses, averaged over each edge's carriers at 300 K", "program": "The DFT code and BoltzTraP2 26.3.1", "known_error": "We have no test on magnets, whose masses depend strongly on the functional."}, "notes": ["A carrier's mass is the harmonic mean over directions.", "The distance to the next band is the least at one k-point, among the states within 0.1 eV of the edge.", "Spin–orbit coupling splits a degenerate valence top, and can make the holes' density-of-states mass lighter.", "The moments are held in their order, which a real crystal may have lost at 300 K. Another order, even of nearly the same energy, can halve or double a heavy mass.", "The remaining notes are on the crystal's structure and ground state.", "Nearly all the compounds of At from which the hull is built are copies of like elements' compounds, so a missing competing phase is likelier than usual.", "Spin–orbit coupling, left out unless a result names it, is strong in At. In our r²SCAN tests it raised four astatides' formation energies by 0.2 eV per At atom, lowered KAtF₄'s by as much, and narrowed the astatides' gaps by up to 0.9 eV.", "Without spin–orbit coupling, the gap in r²SCAN+rVV10 of a compound of Pb, Bi or Po can be far wider than the real one, as it is in PbTe and Bi₂Te₃.", "With spin–orbit coupling a gap in r²SCAN+rVV10 is usually too narrow, so it needn't be nearer the real one than the gap without.", "r²SCAN+rVV10 can choose the wrong magnetic order, or give one to a crystal that really has none."], "caution": "Some of these results are doubtful; see the notes after them.", "values": {"electron_mass_mₑ": 0.37, "electron_masses_by_direction_mₑ": {"in the ab plane": 0.28, "along c": 1.2}, "electron_density_of_states_mass_mₑ": 1.2, "effective_density_of_conduction_states_at_300_K_per_cm3": 3.4e+19, "conduction_bottom_at": "M", "distance_to_the_next_conduction_band_of_its_spin_eV": 0.84, "hole_mass_mₑ": 0.86, "hole_masses_by_direction_mₑ": {"in the ab plane": 0.6, "along c": 8.7}, "hole_density_of_states_mass_mₑ": 1.8, "effective_density_of_valence_states_at_300_K_per_cm3": 5.9e+19, "valence_top_at": "Γ", "distance_to_the_next_valence_band_of_its_spin_eV": 0.0}, "structure": {"cell": {"a": 4.461, "c": 10.98}, "sites": [["Gd", "2d", "1/3", "2/3", 0.1556], ["Pb", "1a", 0, 0, 0], ["At", "2d", "1/3", "2/3", 0.6583]], "relaxed_in": "r²SCAN+rVV10", "starting_structure": "a guess, made by putting other elements into another crystal's structure, with its cell estimated from like compounds, by learned potentials and a fit to DFT's volumes"}, "ground_state": {"method": "r²SCAN+rVV10", "program": "dft", "energy_above_hull_meV_per_atom": 0, "magnetic_order": "antiferromagnetic"}, "notes_on_the_results": {"notes": ["Spin–orbit coupling, which is left out, takes much of r²SCAN+rVV10's gap, so the real masses may be far from these, and even several times lighter.", "Two bands of one spin meet at the valence top, to within 5 meV."]}, "run_times": {"this_property": ["r²SCAN+rVV10 single point with band energies (5 atoms, 243 k-points, bands at 31 k-points, spin-polarised): 57 s on 4 vCPUs (AMD EPYC).", "r²SCAN+rVV10 single point with band energies, 5 runs (5 atoms, 243 k-points, spin-polarised): from 37 s (bands at 258 k-points) to 93 s (bands at 320 k-points) on 16 vCPUs, summing to 5.6 min.", "BoltzTraP2, band interpolation and Boltzmann transport (5 atoms, 6 bands, 645 irreducible k-points): 20 s on 4 vCPUs (Intel Xeon).", "Together these used 95 vCPU-minutes."]}}